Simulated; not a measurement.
{"formula": "SrMgNi(PO4)2", "space_group": "P-1", "property": "band gap", "method": {"name": "HSE06, without phonons or spin–orbit coupling", "program": "dft", "known_error": "In our tests on 44 magnetic insulators of 3d metals, HSE06 missed the measured gap, mostly an edge of absorption, by 0.7 eV on average, and was usually too wide."}, "notes": ["Whether the gap is direct is judged in the zone of the magnetic cell, which is twice as large as the crystal's primitive cell and folds its bands.", "Excitations within a partly filled d shell can absorb light far below this gap.", "The remaining notes are on the crystal's structure and ground state.", "r²SCAN+U can choose the wrong magnetic order, or give one to a crystal that really has none."], "structure": {"cell": {"a": 5.466, "b": 6.763, "c": 9.187, "alpha": 110.67, "beta": 101.03, "gamma": 98.06}, "sites": [["Sr", "2i", 0.2424, 0.1989, 0.4434], ["Mg", "2i", 0.4924, 0.401, 0.1565], ["Ni", "2i", 0.1414, 0.8549, 0.0596], ["P", "2i", 0.1073, 0.5723, 0.2588], ["P", "2i", 0.3449, 0.0277, 0.804], ["O", "2i", 0.1171, 0.4067, 0.0935], ["O", "2i", 0.1195, 0.9539, 0.8676], ["O", "2i", 0.1488, 0.4801, 0.7019], ["O", "2i", 0.1554, 0.8019, 0.2618], ["O", "2i", 0.2477, 0.0026, 0.6315], ["O", "2i", 0.337, 0.547, 0.3737], ["O", "2i", 0.4553, 0.1158, 0.1887], ["O", "2i", 0.5041, 0.7384, 0.0778]], "relaxed_in": "r²SCAN+U (U = 2.4 eV on Ni)", "starting_structure": "a calculated one from the Materials Project"}, "values": {"band_gap_eV": 5.4, "gap_type": "indirect, but nearly direct", "least_direct_gap_eV": 5.41, "sizes_of_the_largest_moments_within_atomic_spheres_μB": {"Ni": 1.71}}, "ground_state": {"method": "r²SCAN+U", "program": "dft", "energy_above_hull_meV_per_atom": 0, "band_gap_eV": 4.13, "magnetic_order": "antiferromagnetic"}, "run_times": {"this_property": ["HSE06 single point with band energies (52 atoms, 12 k-points, bands at 6 k-points, spin-polarised): 1.8 min on 32 vCPUs (AMD EPYC)."]}}